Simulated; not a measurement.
{"title": "On FeF₃(01-12) at its fivefold site, one Fe atom takes 3 CH₃ in exchange for the surface's halide", "sort": "ligand exchange", "process": "A model of a step in thermal atomic layer etching. Materials and reagents are varied systematically, so this pair needn't be a known or workable etch.", "surface": "FeF₃(01-12) at its fivefold site. The reacting atom is one of the top Fe atoms, chosen for its low coordination. It starts with 5 F as neighbours, of which no F is terminal.", "notation": "Each energy is that of its equation's right side less the left, so it's negative where energy is released. What isn't in square brackets is a gas.", "series": [{"series": "On fluorides and fluorinated surfaces, a metal atom takes 3 CH₃ in exchange for the surface's halide", "what_changes": "the surface", "here": "FeF₃(01-12) at its fivefold site"}, {"series": "On the fivefold site of the (01-12) face of a trifluoride of corner-sharing octahedra, a metal atom takes 3 CH₃ in exchange for the surface's halide", "what_changes": "the compound", "here": "FeF₃"}, {"series": "On FeF₃(01-12) at its fivefold site, one Fe atom takes 3 of an anionic ligand in exchange for the surface's halide", "what_changes": "the ligand", "here": "CH₃"}, {"series": "On FeF₃(01-12) at its fivefold site, one Fe atom takes one CH₃ after another", "what_changes": "their number", "here": 3}, {"series": "On fluorides and fluorinated surfaces, a metal atom takes as many CH₃ as its valence", "what_changes": "the surface", "here": "FeF₃(01-12) at its fivefold site"}], "method": {"slab": "The slab was cut from the crystal, at r²SCAN+rVV10's lattice, as a stoichiometric and nonpolar one whose ending the learned potential PET-MAD chose. Both its sides were relaxed in r²SCAN+rVV10 before its lowest atoms were held. Its ions start in high spin, in an antiferromagnetic order. The searches for lower electronic states keep that order, and no Hubbard U is used. For this record DFT relaxed all but the 35 held atoms of the slab's 120 (Fe₃₀F₉₀), in a periodic cell of 11.30 by 11.76 Å at 87° (1.33 nm²) that is 30 Å high.", "dft": "Plane-wave PAW DFT in our DFT code, with a cutoff of 570 eV (around which the plane waves fade out), the Γ point alone, Gaussian smearing of 0.02 eV and a dipole correction. Each gas is one molecule in a box, at the same cutoff. Structures were converged on r²SCAN+rVV10's own forces, to 0.03 eV/Å unless a doubt says otherwise, by our optimiser, in which a learned potential only chooses the next point. Each energy is then a single point with a search for lower electronic states, magnetic ones included. The values in HSE06-D3(BJ), rev-vdW-DF2, RPBE and ωB97M-V are such single points on r²SCAN+rVV10's structures, and not those methods' own minima or saddles. RPBE has no dispersion term, so can put a state that dispersion binds, as it does a large adsorbed molecule, far too high.", "search": "Each changed surface was searched with the potential PET-MAD-S 1.6, learned from r²SCAN without spin, with D3(BJ) added, in 480 to 624 relaxations from random starts, short hot dynamics, ligands placed anew and hops of anions. That potential was shown Ga in place of Fe. The lowest forms were then annealed and ranked again by a second learned potential, for further starts. Only forms in which every ligand is whole and bonded to the reacting atom, and no other metal atom has moved by over 1.6 Å, were counted. Those counts include a deeper search, from new starts and with more moves of anions, for the surface with 2 CH₃ on its Fe atom and 2 F fewer, the surface with 3 CH₃ on its Fe atom and 3 F fewer and the surface without its Fe atom and 3 F. For the surface without its Fe atom and 3 F, with its other metal atoms free to change sites, DFT also relaxed a form that was found from another start. The vacancy was also searched without the limit on moves. More starts were then made from these states' forms and their relatives' (with other ligands, or more or fewer, on this slab or a like one), and most were first relaxed and ranked with a second learned potential. Such a start led DFT to the given form of [the surface with 3 CH₃ on its Fe atom and 3 F fewer]. This record's counts and times leave out that ranking, and the starts that weren't kept. Molecules' shapes and spins were searched with the learned potential OrbMol-v2. DFT relaxed the lowest one or few of each, and its own lowest is given. A lower form may exist.", "crystal": "The bulk crystal is FeF₃ in the space group R-3c, relaxed in r²SCAN+rVV10, with a 5×5×5 mesh of k-points. It starts as an antiferromagnet, and its largest moment in μB ends at 4.3 in HSE06-D3(BJ), 4.0 in RPBE, 4.0 in rev-vdW-DF2, 4.2 in r²SCAN+rVV10 and 4.3 in ωB97M-V."}, "known_errors": ["This sort missed our check against the temperatures at which chlorosilanes and TiCl₄ begin to etch fluoride powders, which tests only an order. Over 17 cases, the energy of an atom's whole removal from one flat face in r²SCAN+rVV10 put 28 of 38 like pairs (74%) in the measured order, where the mark was 75% and chance gives 50%. Those cases rest on seven slabs, and no other ligand or sort of surface was tested.", "A search with twice the effort and another seed led DFT to a form of one of the changed surfaces over 0.1 eV lower in 11 of 46 repeated cases (by up to 1.33 eV). Those repeats were made without any deeper search. On halides, slabs with 1.5 to 2.1 times the atoms changed 12 cases' energies by 0.076 eV on average (2.1% of their mean size), and by at most 0.22. VASP, on the same structures and where it found the same total moments, changed 26 cases' energies by 0.035 eV on average (1.3% of their mean size), and by at most 0.18. A finer k-mesh changed 24 cases' energies by 0.007 eV on average (0.2% of their mean size), and by at most 0.08.", "With two or more ligands on the atom, one search alone can miss a far lower form. ", "Molecules and crystals passed our check of the changes between like cases, against measured or tabulated enthalpies, which include the vibrations that these energies lack. r²SCAN+rVV10's mean errors, with their shares of the enthalpies' mean size, were 0.17 eV (5%) for 19 sublimations of halides, 0.10 eV (9%) for 13 gaseous dimers and adducts, 0.31 eV (33%) for 9 gas reactions that each exchange two to four F for Cl (half of it from InF₃ alone) and 0.33 eV (35%) for 4 reactions that form gaseous acetylacetonates. In the first two groups its values mostly lie above the enthalpies. On r²SCAN+rVV10's structures the four shares were 4, 8, 50 and 52% in HSE06-D3(BJ); 11, 10, 39 and 46% in rev-vdW-DF2; 43, 42, 41 and 53% in RPBE; 4, 5, 35 and 24% in ωB97M-V.", "Energies are electronic ones, extrapolated to no smearing, with no zero-point, thermal or entropy terms and no spin–orbit coupling. They hold for this slab and coverage, and the slab's size wasn't varied for this case.", "These are differences between minima. No barrier was calculated, nor any decomposition of the ligands, and each gas is the one written molecule, though some would condense or form larger ones."], "doubts": ["Some of these results are doubtful; see the notes after them."], "values": [{"quantity": "energy to take up the last ligand from its acid", "definition": "[the surface with 2 CH₃ on its Fe atom and 2 F fewer] + CH₄ → [the surface with 3 CH₃ on its Fe atom and 3 F fewer] + HF", "eV": {"r²SCAN+rVV10": 1.79, "HSE06-D3(BJ)": 2.19, "rev-vdW-DF2": 0.83, "RPBE": 0.06}, "agreement": "The 3 methods with dispersion agree on the sign, and span 1.36 eV, or 76% of r²SCAN+rVV10's value. RPBE, without dispersion, has the same sign as r²SCAN+rVV10."}, {"quantity": "energy for the atom to leave with its ligands", "definition": "[the surface with 3 CH₃ on its Fe atom and 3 F fewer] → [the surface without its Fe atom and 3 F] + Fe(CH₃)₃", "eV": {"r²SCAN+rVV10": 4.14, "HSE06-D3(BJ)": 2.86, "rev-vdW-DF2": 4.37, "RPBE": 3.17}, "agreement": "The 3 methods with dispersion agree on the sign, and span 1.51 eV, or 36% of r²SCAN+rVV10's value. RPBE, without dispersion, has the same sign as r²SCAN+rVV10."}, {"quantity": "energy for the atom to leave as its plain halide", "definition": "[the starting surface] → [the surface without its Fe atom and 3 F] + FeF₃", "eV": {"r²SCAN+rVV10": 4.95, "HSE06-D3(BJ)": 4.42, "rev-vdW-DF2": 3.95, "RPBE": 2.6, "ωB97M-V": 4.93}, "agreement": "The 4 methods with dispersion agree on the sign, and span 1.00 eV, or 20% of r²SCAN+rVV10's value. RPBE, without dispersion, has the same sign as r²SCAN+rVV10."}, {"quantity": "energy of the whole removal from this site", "definition": "[the starting surface] + 3 CH₄ → [the surface without its Fe atom and 3 F] + Fe(CH₃)₃ + 3 HF", "eV": {"r²SCAN+rVV10": 9.48, "HSE06-D3(BJ)": 8.79, "rev-vdW-DF2": 7.99, "RPBE": 6.74, "ωB97M-V": 9.36}, "agreement": "The 4 methods with dispersion agree on the sign, and span 1.49 eV, or 16% of r²SCAN+rVV10's value. RPBE, without dispersion, has the same sign as r²SCAN+rVV10."}, {"quantity": "energy of the vacancy's healing", "definition": "[the surface without its Fe atom and 3 F] → [the surface without its Fe atom and 3 F, with its other metal atoms free to change sites]", "eV": {"r²SCAN+rVV10": -0.5, "HSE06-D3(BJ)": -0.43, "rev-vdW-DF2": -0.14, "RPBE": -0.06, "ωB97M-V": -0.69}, "agreement": "The 4 methods with dispersion agree on the sign, and span 0.55 eV, or 110% of r²SCAN+rVV10's value. RPBE, without dispersion, has the same sign as r²SCAN+rVV10."}, {"quantity": "energy of the whole removal from the bulk crystal", "definition": "[one Fe atom's share of the bulk crystal] + 3 CH₄ → Fe(CH₃)₃ + 3 HF", "eV": {"r²SCAN+rVV10": 7.54, "HSE06-D3(BJ)": 7.01, "rev-vdW-DF2": 6.34, "RPBE": 5.45, "ωB97M-V": 7.42}, "agreement": "The 4 methods with dispersion agree on the sign, and span 1.20 eV, or 16% of r²SCAN+rVV10's value. RPBE, without dispersion, has the same sign as r²SCAN+rVV10."}, {"quantity": "energy to take up the last ligand from another reagent", "definition": "[the surface with 2 CH₃ on its Fe atom and 2 F fewer] + Al(CH₃)₃ → [the surface with 3 CH₃ on its Fe atom and 3 F fewer] + AlF(CH₃)₂", "eV": {"r²SCAN+rVV10": -0.38, "rev-vdW-DF2": -1.27, "RPBE": -2.0}}, {"quantity": "energy of the whole removal from this site by that reagent", "definition": "[the starting surface] + 3 Al(CH₃)₃ → [the surface without its Fe atom and 3 F] + Fe(CH₃)₃ + 3 AlF(CH₃)₂", "eV": {"r²SCAN+rVV10": 2.97, "HSE06-D3(BJ)": 2.67, "rev-vdW-DF2": 1.68, "RPBE": 0.56, "ωB97M-V": 3.02}, "agreement": "The 4 methods with dispersion agree on the sign, and span 1.34 eV, or 45% of r²SCAN+rVV10's value. RPBE, without dispersion, has the same sign as r²SCAN+rVV10."}], "notes": ["In the search for the surface with 2 CH₃ on its Fe atom and 2 F fewer, the learned potential met a form 1.01 eV below its own lowest, in which a ligand was no longer bonded to the reacting atom, and which DFT didn't calculate. That form was passed over, so the state may be metastable.", "In the search for the surface with 3 CH₃ on its Fe atom and 3 F fewer, the learned potential met a form 1.65 eV below the given one, in which a ligand was no longer bonded to the reacting atom, and which DFT didn't calculate. That form was passed over, so the state may be metastable.", "With 3 CH₃, the Fe atom has moved 2.5 Å from its site, and is already partly removed.", "The energies of leaving and removal are to the vacancy at the atom's own site. Adding the energy of healing gives them once its neighbours have moved.", "HSE06-D3(BJ)'s values are less sure, since the program warned of the starting surface, the surface with 2 CH₃ on its Fe atom and 2 F fewer, the surface with 3 CH₃ on its Fe atom and 3 F fewer, the surface without its Fe atom and 3 F and the surface without its Fe atom and 3 F, with its other metal atoms free to change sites (dispersion reference change).", "D3's coefficients for Fe switch near these structures, by a step of about 0.10 eV for each such atom, so HSE06-D3(BJ)'s values, and any that build on them, are less sure."], "states": {"about": "All of these are r²SCAN+rVV10's, unless a key names another method. An atom's number is its place in the cell, and a bonded neighbour is any atom within about 1.3 times the sum of the covalent radii. Atoms' moments are Hirshfeld's. A slab's gap and edges are those of the whole thin slab at its k-points, surface states and underside included, so they aren't the material's own. Where a molecule has no bound empty level, its LUMO is a state of its box. The dipole is the whole cell's, and is positive where its positive end is on top. Numbers differ from state to state. Positions are those of the reacting atom, its ligands and their bonded neighbours, or of the atoms around a vacancy, with the vacuum along +z.", "each": [{"state": "the starting surface", "formula": "Fe₃₀F₉₀", "bonded_neighbours_Å": {"Fe23": "F95 1.85, F96 1.88, F100 1.89, F94 1.89, F97 1.89"}, "bonds_that_tie_it_to_the_surface_Å": {"Fe23": [1.85, 1.88, 1.89, 1.89, 1.89]}, "bader_charges_e": {"Fe23": 2.07}, "moments_muB": {"cell": 0.0, "Fe23": -4.18, "sizes on the other Fe": "4.14 to 4.19"}, "gap_eV": {"r²SCAN+rVV10": 2.09, "HSE06-D3(BJ)": 4.4}, "band_edges_from_the_vacuum_eV": {"r²SCAN+rVV10": {"highest_filled": -9.23, "lowest_empty": -7.14}, "HSE06-D3(BJ)": {"highest_filled": -10.86, "lowest_empty": -6.45}}, "dipole_e_Å": 0.0, "positions_Å": "Fe23 5.42 10.26 14.96; F94 7.09 11.12 14.83; F95 4.79 10.45 13.23; F96 3.95 9.32 15.68; F97 6.34 8.61 14.84; F100 4.75 11.85 15.72"}, {"state": "the surface with 2 CH₃ on its Fe atom and 2 F fewer", "formula": "Fe₃₀C₂H₆F₈₈", "other_starts_relaxed_by_dft_lie_higher_by_eV": [0.01, 0.05, 0.4, 0.51, 0.58], "bonded_neighbours_Å": {"Fe23": "F94 1.92, F97 1.95, F95 2.01, F113 2.02, C123 2.00, C119 2.04"}, "bonds_that_tie_it_to_the_surface_Å": {"Fe23": [1.92, 1.95, 2.01, 2.02]}, "ligands'_bonds_to_metal_atoms_Å": ["CH₃: C119–Fe23 2.04", "CH₃: C123–Fe23 2.00, C123–Fe29 2.41"], "rise_from_its_starting_place_Å": 0.33, "bader_charges_e": {"Fe23": 1.75, "C119": -0.23, "C123": -0.38, "sum over the ligands": -0.1}, "moments_muB": {"cell": 1.05, "Fe23": -3.66, "C119": 0.16, "sizes on the other Fe": "3.93 to 4.20"}, "gap_eV": {"r²SCAN+rVV10": 0.0, "HSE06-D3(BJ)": 0.39}, "dipole_e_Å": 0.7}, {"state": "the surface with 3 CH₃ on its Fe atom and 3 F fewer", "formula": "Fe₃₀C₃H₉F₈₇", "other_starts_relaxed_by_dft_lie_higher_by_eV": [0.33, 0.43, 0.89, 1.04, 1.06], "bonded_neighbours_Å": {"Fe23": "F94 1.93, F95 1.99, F110 2.01, C122 1.96, C118 1.98, C126 1.99"}, "bonds_that_tie_it_to_the_surface_Å": {"Fe23": [1.93, 1.99, 2.01]}, "ligands'_bonds_to_metal_atoms_Å": ["CH₃: C118–Fe23 1.98", "CH₃: C122–Fe23 1.96", "CH₃: C126–Fe23 1.99"], "rise_from_its_starting_place_Å": 2.13, "bader_charges_e": {"Fe23": 1.53, "C118": -0.22, "C122": -0.19, "C126": -0.21, "sum over the ligands": 0.05}, "moments_muB": {"cell": 3.85, "Fe23": -3.09, "sizes on the other Fe": "3.99 to 4.20"}, "gap_eV": {"r²SCAN+rVV10": 0.01, "HSE06-D3(BJ)": 0.1}, "band_edges_from_the_vacuum_eV": {"HSE06-D3(BJ)": {"highest_filled": -5.28, "lowest_empty": -5.18}}, "dipole_e_Å": 1.32, "positions_Å": "Fe23 5.40 8.98 17.09; F94 4.00 9.26 15.79; F95 6.45 8.67 15.42; F110 5.56 6.98 16.97; C118 7.06 9.09 18.17; H119 7.65 9.82 17.63; H120 6.89 9.38 19.20; H121 7.41 8.07 18.07; C122 5.19 10.88 17.53; H123 5.72 11.24 16.64; H124 4.12 11.04 17.49; H125 5.66 11.24 18.44; C126 4.35 8.64 18.73; H127 4.72 7.67 19.06; H128 3.36 8.59 18.27; H129 4.41 9.41 19.49"}, {"state": "CH₄", "formula": "CH₄", "bonded_neighbours_Å": {"H1": "C2 1.09"}, "bader_charges_e": {"H1": -0.01, "C2": 0.02}}, {"state": "HF", "formula": "HF", "bonded_neighbours_Å": {"H1": "F2 0.92"}, "bader_charges_e": {"H1": 0.72, "F2": -0.72}}, {"state": "the surface without its Fe atom and 3 F", "formula": "Fe₂₉F₈₇", "other_starts_relaxed_by_dft_lie_higher_by_eV": [0.0, 0.13, 0.16, 0.16], "bonded_neighbours_Å": {"F93": "Fe22 1.80", "F97": "Fe26 1.75", "F92": "Fe13 1.75", "Fe26": "F97 1.75, F104 1.88, F95 1.89, F103 1.94, F96 1.98", "Fe28": "F94 1.75, F68 1.89, F101 1.91, F85 1.93, F106 1.97", "Fe27": "F110 1.76, F100 1.96, F75 1.97, F60 2.00, F111 2.03, F71 2.11", "F94": "Fe28 1.75", "Fe13": "F92 1.75, F109 1.89, F67 1.93, F69 1.94, F77 1.96"}, "moments_muB": {"cell": 5.0, "sizes on the other Fe": "4.14 to 4.19"}, "gap_eV": {"r²SCAN+rVV10": 1.49, "HSE06-D3(BJ)": 3.69}, "dipole_e_Å": 0.44, "positions_Å": "Fe13 -2.15 11.47 15.41; Fe26 4.67 13.78 15.15; Fe27 6.14 6.64 15.28; Fe28 1.92 9.15 15.30; F92 -3.23 11.82 16.74; F93 4.73 10.49 13.12; F94 2.22 9.64 16.95; F97 4.28 12.87 16.60"}, {"state": "Fe(CH₃)₃", "formula": "FeC₃H₉", "other_starts_relaxed_by_dft_lie_higher_by_eV": [0.41, 0.44], "bonded_neighbours_Å": {"Fe1": "C10 1.94, C6 1.94, C2 1.99"}, "bader_charges_e": {"Fe1": 1.02, "C2": -0.46, "C6": -0.3, "C10": -0.29}, "moments_muB": {"molecule": 3.0, "Fe1": 2.95}, "homo_lumo_gap_eV": {"r²SCAN+rVV10": 1.54, "HSE06-D3(BJ)": 2.94}, "positions_Å": "Fe1 8.53 8.35 8.02; C2 10.12 7.15 8.13; H3 10.43 6.96 9.16; H4 9.90 6.18 7.67; H5 10.98 7.58 7.60; C6 6.61 8.11 8.08; H7 6.04 8.65 7.33; H8 6.54 7.03 7.92; H9 6.27 8.38 9.08; C10 8.41 10.26 7.74; H11 8.44 10.39 6.66; H12 7.56 10.78 8.17; H13 9.35 10.59 8.20"}, {"state": "FeF₃", "formula": "FeF₃", "other_starts_relaxed_by_dft_lie_higher_by_eV": [0.0], "bonded_neighbours_Å": {"Fe1": "F3 1.75, F4 1.75, F2 1.75"}, "bader_charges_e": {"Fe1": 1.92, "F4": -0.64}, "moments_muB": {"molecule": 5.0, "Fe1": 4.18, "F2": 0.27, "F3": 0.27, "F4": 0.27}}, {"state": "the surface without its Fe atom and 3 F, with its other metal atoms free to change sites", "formula": "Fe₂₉F₈₇", "other_starts_relaxed_by_dft_lie_higher_by_eV": [0.14, 0.26, 0.28, 0.29, 0.33, 0.39], "bonded_neighbours_Å": {"F93": "Fe28 1.97, Fe22 1.99", "Fe28": "F111 1.76, F85 1.95, F93 1.97, F94 2.02, F101 2.07, F108 2.11", "F94": "Fe27 1.92, Fe28 2.02", "F97": "Fe26 1.85, Fe29 2.14", "Fe26": "F104 1.85, F97 1.85, F96 1.92, F103 1.92, F95 1.93", "Fe27": "F110 1.91, F100 1.92, F94 1.92, F109 1.92, F75 1.97, F71 2.01", "Fe13": "F92 1.76, F66 1.95, F69 1.98, F67 2.00, F77 2.06, F68 2.13", "F92": "Fe13 1.76"}, "moments_muB": {"cell": 5.0, "sizes on the other Fe": "4.14 to 4.22"}, "gap_eV": {"r²SCAN+rVV10": 1.76, "HSE06-D3(BJ)": 3.96}, "dipole_e_Å": 0.37}, {"state": "Al(CH₃)₃", "formula": "AlC₃H₉", "bonded_neighbours_Å": {"Al1": "C2 1.95, C10 1.95, C6 1.95"}, "bader_charges_e": {"Al1": 2.35, "C10": -0.75}}, {"state": "AlF(CH₃)₂", "formula": "AlC₂H₆F", "bonded_neighbours_Å": {"Al1": "F2 1.66, C3 1.94, C7 1.94"}, "bader_charges_e": {"Al1": 2.41, "F2": -0.89, "C7": -0.77}}]}, "notes_on_the_results": {"doubts": ["In the surface with 2 CH₃ on its Fe atom and 2 F fewer the gap has closed, or nearly, so electrons have probably moved in a way that this functional and cell describe poorly.", "In the surface with 3 CH₃ on its Fe atom and 3 F fewer the gap has closed, or nearly, so electrons have probably moved in a way that this functional and cell describe poorly."]}, "run_times": ["r²SCAN+rVV10 relaxation in our DFT code, with the learned potential PET-MAD choosing the steps, 25 runs (116 to 129 atoms): 211 to 3,161 s each on 16 vCPUs (AMD EPYC, AMD EPYC 9755, Intel Xeon).", "r²SCAN+rVV10 single point in our DFT code, with a search for lower electronic states, 25 runs (116 to 129 atoms): 109 to 1,824 s each on 16 vCPUs (AMD EPYC, AMD EPYC 9755, Intel Xeon, Intel Xeon 6975P-C).", "search for low forms with the learned potential PET-MAD and D3(BJ), 9 runs (116 to 129 atoms): 1,128 to 3,739 s each on 16 vCPUs (AMD EPYC, Intel Xeon).", "search for low forms with the learned potential PET-MAD and D3(BJ) (120 atoms): 2,115 s on 32 vCPUs (AMD EPYC).", "rev-vdW-DF2 single point in our DFT code, with a search for lower electronic states, 5 runs (116 to 129 atoms): 68 to 364 s each on 16 vCPUs (AMD EPYC, AMD EPYC 9755, Intel Xeon).", "RPBE single point in our DFT code, with a search for lower electronic states, 5 runs (116 to 129 atoms): 71 to 273 s each on 16 vCPUs (AMD EPYC, AMD EPYC 9755, Intel Xeon).", "HSE06-D3(BJ) single point in our DFT code, with a search for lower electronic states, 2 runs (116 to 120 atoms): 20 to 29 s each on one H200.", "ωB97M-V single point in our DFT code, with a search for lower electronic states, 2 runs (116 to 120 atoms): 37 to 46 s each on one H200.", "anneals by molecular dynamics, and relaxations with a learned potential, and not DFT, 4 runs (116 to 129 atoms): 102 to 143 s each on one shared H100.", "HSE06-D3(BJ) single point in our DFT code, with a search for lower electronic states, 3 runs (116 to 129 atoms): 18 to 56 s each on one H100.", "search for a molecule's low forms with the learned potential OrbMol-v2, 6 runs (2 to 13 atoms): 12 to 68 s each on 8 vCPUs (AMD EPYC).", "r²SCAN+rVV10 relaxation of a molecule in our DFT code, with the learned potential OrbMol-v2 choosing the steps, 9 runs (2 to 13 atoms): 12 to 438 s each on 16 vCPUs (AMD EPYC, Intel Xeon).", "r²SCAN+rVV10 single point of a molecule in our DFT code, with a search for lower electronic states, 6 runs (2 to 13 atoms): 32 to 60 s each on 8 vCPUs (AMD EPYC).", "rev-vdW-DF2 single point of a molecule in our DFT code, with a search for lower electronic states, 5 runs (2 to 13 atoms): 18 to 33 s each on 8 vCPUs (AMD EPYC).", "RPBE single point of a molecule in our DFT code, with a search for lower electronic states, 5 runs (2 to 13 atoms): 9 to 19 s each on 8 vCPUs (AMD EPYC).", "HSE06-D3(BJ) single point of a molecule in our DFT code, with a search for lower electronic states, 4 runs (2 to 13 atoms): 19 to 41 s each on 8 vCPUs (AMD EPYC).", "ωB97M-V single point of a molecule in our DFT code, with a search for lower electronic states, 2 runs (2 to 5 atoms): 66 to 72 s each on 8 vCPUs (AMD EPYC).", "r²SCAN+rVV10 single point of a molecule in our DFT code, with a search for lower electronic states, 3 runs (13 atoms): 74 to 861 s each on 16 vCPUs (AMD EPYC, Intel Xeon).", "rev-vdW-DF2 single point of a molecule in our DFT code, with a search for lower electronic states (13 atoms): 46 s on 16 vCPUs (AMD EPYC).", "RPBE single point of a molecule in our DFT code, with a search for lower electronic states (13 atoms): 34 s on 16 vCPUs (Intel Xeon).", "HSE06-D3(BJ) single point of a molecule in our DFT code, with a search for lower electronic states (13 atoms): 17 s on one H100.", "ωB97M-V single point of a molecule in our DFT code, with a search for lower electronic states (13 atoms): 32 s on one H100.", "HSE06-D3(BJ) single point of a molecule in our DFT code, with a search for lower electronic states (4 atoms): 14 s on one H200.", "ωB97M-V single point of a molecule in our DFT code, with a search for lower electronic states, 3 runs (4 to 13 atoms): 18 to 19 s each on one H200.", "ωB97M-V single point in our DFT code, with a search for lower electronic states (116 atoms): 36 s on one H100.", "a run of our DFT code that needed more memory, 2 runs (10 to 13 atoms): 31 to 49 s each on 8 vCPUs (AMD EPYC).", "r²SCAN+rVV10 single point of the bulk crystal in our DFT code, with a search for lower electronic states (8 atoms): 15 s on 16 vCPUs (AMD EPYC).", "rev-vdW-DF2 single point of the bulk crystal in our DFT code, with a search for lower electronic states (8 atoms): 7 s on 16 vCPUs (AMD EPYC).", "RPBE single point of the bulk crystal in our DFT code, with a search for lower electronic states (8 atoms): 6 s on 16 vCPUs (AMD EPYC).", "HSE06-D3(BJ) single point of the bulk crystal in our DFT code, with a search for lower electronic states (8 atoms): 17 s on one H200.", "ωB97M-V single point of the bulk crystal in our DFT code, with a search for lower electronic states (8 atoms): 22 s on one H200."]}